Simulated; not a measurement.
{"formula": "SmRu2", "space_group": "P6_3/mmc", "property": "phonon spectrum", "method": {"name": "harmonic phonons by finite displacements in r²SCAN", "program": "Our DFT code for the forces and phonopy 4.13 for the interpolation, with our own scripts for the force constants and sums", "known_error": "In our tests on crystals that r²SCAN makes magnetic metals, the highest optical frequency at Γ, without any longitudinal shift, was typically 4% from the measured one and at worst 19% (12 crystals), but it gave a stable ferromagnet (hcp Co) a large imaginary mode in two programs."}, "notes": ["The force constants are from frozen waves at 4 distinct wavevectors, on a superlattice that is at least 10 Å across. The softest waves were calculated again with more k-points.", "The electrons are smeared by 0.15 eV, which weakens any anomaly that comes from the Fermi surface.", "The sums over the modes are given whether or not the crystal survives to each temperature, and leave out anharmonicity, thermal expansion, the electrons' part and the spins' part.", "The sums also lack the part of the 4f electrons that are held in the core.", "The k-points can move a metal's low modes far: in our tests a denser mesh raised one by half in one metal, and made a large imaginary one real in another.", "The spectrum is that of this magnetic state, and weak moments that the real metal lacks could hide an instability.", "An instability that the Fermi surface causes between the calculated wavevectors could be missed, as could a weak one to a uniform strain.", "The Debye temperature is that of a Debye spectrum with the same mean frequency, and can lie far from the usual one, which rests on the sound waves.", "The dispersion's lines are in the reciprocal axes of the conventional cell, and run from Γ up to the wave that doubles the primitive cell. A point with * is interpolated, which is least sure for the lowest branches, and can make a real mode imaginary.", "Our tests of these vibrations against measurement had no crystal with a partly filled 4f shell in the core.", "The remaining notes are on the crystal's structure and ground state.", "Sm is calculated as trivalent, with its 4f electrons held in the core, so their moment and levels are left out. Its PAW file is pslibrary's, regenerated with an added f projector that was set by agreement with VASP."], "caution": "Some of these results are doubtful; see the notes after them.", "values": {"has_imaginary_modes": null, "highest_frequency_cm-1": 234, "optical_frequencies_at_gamma_cm-1": [14, 14, 49, 49, 61, 61, 81, 81, 98, 98, 103, 115, 118, 125, 128, 128, 130, 133, 133, 133, 143, 143, 152, 154, 154, 155, 155, 169, 169, 169, 189, 225, 234], "frequencies_at_zone_boundary_cm-1": {"A": [29, 29, 29, 29, 44, 44, 44, 44, 78, 78, 97, 97, 97, 97, 117, 117, 127, 127, 132, 132, 132, 132, 135, 135, 150, 150, 150, 150, 163, 163, 163, 163, 180, 180, 233, 233], "M": [45, 57, 57, 72, 80, 82, 84, 86, 87, 90, 101, 103, 104, 108, 113, 117, 118, 128, 133, 135, 137, 138, 151, 151, 153, 156, 156, 161, 161, 167, 173, 182, 184, 192, 208, 209], "L": [63, 63, 70, 70, 81, 81, 82, 82, 93, 93, 96, 96, 112, 112, 124, 124, 131, 131, 132, 132, 136, 136, 143, 143, 150, 150, 162, 162, 171, 171, 177, 177, 187, 187, 208, 208]}, "dispersion_cm-1": {"(ζ, 0, 0)": {"ζ = 0": [0, 0, 0, 14, 14, 49, 49, 61, 61, 81, 81, 98, 98, 103, 115, 118, 125, 128, 128, 130, 133, 133, 133, 143, 143, 152, 154, 154, 155, 155, 169, 169, 169, 189, 225, 234], "ζ = 1/4*": [26, 29, 53, 60, 69, 69, 72, 81, 86, 98, 98, 102, 108, 111, 111, 114, 116, 124, 125, 129, 132, 134, 140, 141, 150, 153, 154, 156, 157, 162, 163, 169, 172, 191, 219, 230], "ζ = 1/2": [45, 57, 57, 72, 80, 82, 84, 86, 87, 90, 101, 103, 104, 108, 113, 117, 118, 128, 133, 135, 137, 138, 151, 151, 153, 156, 156, 161, 161, 167, 173, 182, 184, 192, 208, 209]}, "(ζ, ζ, 0)": {"ζ = 0": [0, 0, 0, 14, 14, 49, 49, 61, 61, 81, 81, 98, 98, 103, 115, 118, 125, 128, 128, 130, 133, 133, 133, 143, 143, 152, 154, 154, 155, 155, 169, 169, 169, 189, 225, 234], "ζ = 1/3*": [66, 66, 67, 71, 71, 75, 85, 85, 93, 98, 98, 109, 114, 114, 115, 122, 122, 125, 125, 138, 148, 148, 148, 153, 153, 153, 154, 154, 164, 164, 172, 184, 191, 198, 198, 198], "ζ = 1/2": [45, 57, 57, 72, 80, 82, 84, 86, 87, 90, 101, 103, 104, 108, 113, 117, 118, 128, 133, 135, 137, 138, 151, 151, 153, 156, 156, 161, 161, 167, 173, 182, 184, 192, 208, 209]}, "(0, 0, ζ)": {"ζ = 0": [0, 0, 0, 14, 14, 49, 49, 61, 61, 81, 81, 98, 98, 103, 115, 118, 125, 128, 128, 130, 133, 133, 133, 143, 143, 152, 154, 154, 155, 155, 169, 169, 169, 189, 225, 234], "ζ = 1/4*": [15, 15, 28, 28, 41, 42, 42, 56, 56, 88, 88, 99, 99, 100, 115, 122, 123, 128, 128, 128, 130, 134, 134, 145, 145, 146, 153, 153, 158, 158, 167, 167, 174, 186, 228, 234], "ζ = 1/2": [29, 29, 29, 29, 44, 44, 44, 44, 78, 78, 97, 97, 97, 97, 117, 117, 127, 127, 132, 132, 132, 132, 135, 135, 150, 150, 150, 150, 163, 163, 163, 163, 180, 180, 233, 233]}}, "density_of_states": {"bin_width_cm-1": 20, "percent_of_modes": [0, 2, 6, 8, 14, 13, 17, 16, 13, 4, 3, 2]}, "mean_frequency_cm-1": 126, "mean_frequency_by_element_cm-1": {"Sm": 108, "Ru": 135}, "debye_temperature_of_the_mean_frequency_K": 241, "widest_gap_cm-1": 0, "zero_point_energy_meV_per_atom": 23.4, "vibrational_free_energy_meV_per_atom": {"50 K": 23, "100 K": 17, "200 K": -7, "298 K": -43, "600 K": -197, "1000 K": -461}, "vibrational_entropy_J_per_K_mol_atoms": {"50 K": 5.2, "100 K": 15.5, "200 K": 30.3, "298 K": 39.7, "600 K": 56.9, "1000 K": 69.5}, "isochoric_heat_capacity_J_per_K_mol_atoms": {"50 K": 10.2, "100 K": 18.9, "200 K": 23.2, "298 K": 24.1, "600 K": 24.7, "1000 K": 24.9}, "isochoric_specific_heat_at_298_K_J_per_g_K": 0.205, "mean_on_site_force_constant_N_per_m": {"Sm": 117, "Ru": 119}, "rms_displacement_along_one_axis_at_298_K_Å": null, "rms_displacement_along_one_axis_at_0_K_Å": null, "rms_displacement_by_axis_at_298_K_Å": null}, "structure": {"cell": {"a": 5.261, "c": 9.059}, "sites": [["Sm", "4f", "1/3", "2/3", 0.0668], ["Ru", "2a", 0, 0, 0], ["Ru", "6h", 0.8306, 0.6612, 0.25]], "relaxed_in": "r²SCAN", "starting_structure": "a calculated one from the Materials Project"}, "ground_state": {"method": "r²SCAN", "program": "our DFT code", "energy_above_hull_meV_per_atom": 0, "magnetic_order_without_4f_moments": "antiferromagnetic", "kind_of_order_is_decided_in_this_method": false}, "notes_on_the_results": {"notes": ["Those differ slightly, which adds to the error of any difference between the runs, and can by itself fail a check.", "The mode of 14 cm⁻¹ at Γ is within the calculation's noise of zero, and so might be imaginary.", "The zone's boundary is listed only where a wave doubles the cell. The softest mode there has 56% of its kinetic energy on Sm and 44% on Ru, and moves the atoms mostly perpendicular to c.", "The spectrum has no gap wider than 6 cm⁻¹.", "A mode at Γ or on the zone's boundary is too soft, beside the calculation's noise, to be sure of its frequency or that it's real, so the displacements are unsettled and may be far off, and the sums at 50 to 200 K are less sure than the rest.", "The forces are those of its calculated antiferromagnetic order at 0 K.", "The remaining notes are on the crystal's structure and ground state.", "Learned potentials relaxed some other structures of this formula and put them higher, and DFT didn't calculate them, so one may still be lower.", "The magnetic order is undecided, since the lowest states are too close to rank with confidence. DFT often gives a metal weak moments, outside its 4f shells, that the real one lacks, so this one's may not be real. In the real crystal, ordered 4f spins can induce such weak moments, and set their order.", "The ground state leaves out spin–orbit coupling, which is strong on Ru, and can change or remove the moments, and with them the order and any gap."]}, "run_times": {"this_property": ["Our DFT code, r²SCAN single point, 24 runs (spin-polarised): from 63 s (12 atoms, 600 k-points) to 23 min (24 atoms, 300 k-points) on 16 vCPUs (Intel Xeon), summing to 4.9 h.", "Our DFT code, r²SCAN single point, 6 runs (12 atoms, 1,536 k-points, spin-polarised): 20 to 61 min each on 16 vCPUs (Intel Xeon), summing to 3.4 h.", "phonopy, phonon spectrum and thermal properties from given force constants (12 atoms): 2 s on 4 vCPUs (AMD EPYC).", "phonopy, phonon density of states from given force constants (12 atoms): 1 s on 4 vCPUs (AMD EPYC).", "phonopy, phonon dispersion from given force constants (12 atoms): 1 s on 4 vCPUs (AMD EPYC).", "Together these used 132 vCPU-hours."]}}